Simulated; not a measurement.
{"property": "XPS core-level shifts at a defect", "host": "hafnon, HfSiO₄", "formula": "HfSiO4", "space_group": "I4_1/amd", "defect": "F on a site of O next to an interstitial H", "symbol": "F_O–H_i(0)", "charge": 0, "series": ["Core-level shifts of F in hafnon, HfSiO₄", "Core-level shifts of the host's atoms around a guest on a site of O next to an interstitial H in hafnon, HfSiO₄"], "method": "Every value is calculated by DFT, and not measured, in the plane-wave PAW program VASP 6.6.1. The cell has 180 sites, on a lattice from r²SCAN in our DFT code, with one mean-value k-point, a cutoff of 410 eV and the PAW files F, H, Hf_sv_GW, O and Si_GW. The start is the lowest state of this charge in an earlier search of many sites, shapes and spins, in r²SCAN and HSE06. Its relaxation is in the meta-GGA r²SCAN, as a closed shell. That state's bonds, charges and core levels are used to choose at most three atoms, within 5.5 Å of the defect. On that structure, r²SCAN, the screened hybrid HSE06 and the GGA PBEsol give each one's binding energy as the difference of two total energies (ΔSCF), without and with a whole core hole. Its electron leaves the cell, the valence electrons relax, and the atoms and the other core electrons are held. The hole has no spin, and there is no spin–orbit coupling. Such an energy holds a constant of the PAW file, so only its shift is given, from a reference in the same supercell. Our own code aligns each cell with the perfect one by its far atoms' core levels, and takes out the potential of a charged defect's images, as Kumagai and Oba's point charges (Phys. Rev. B 89, 195205) in the crystal's calculated static permittivity. Bader charges are from critic2, with the smooth valence density summed in the whole density's basins, so they can differ from all-electron ones. The warm-ups start from neutral atoms' density, which in a charged cell draws a harmless warning from VASP's mixer (BRMIX).", "definitions": "A positive shift is to a higher binding energy. It's that between two peaks of one sample, with one Fermi level, in the limit of few defects. A defect that moves the Fermi level also moves all the peaks together, which isn't counted. A charged defect's own potential is counted, with no screening by free carriers or by a nearby defect of the other sign. The initial-state part is from the Kohn–Sham core level in the ground state, and the screening part is the rest, which is negative where the electrons screen the hole better than at the reference. The final state is the one that an SCF with a closed shell reached, and there are no satellites, widths or intensities. Few atoms lie beside a dilute defect, so a shift doesn't show that its peak could be seen. A small v is a vacancy.", "lab_check": "This method missed its lab check, whose mark was a mean miss of 25%. On 36 shifts of a host's atom with one or two known bonds changed, r²SCAN's mean miss was 0.63 eV, or 56% of the measured shifts' mean size (59% in HSE06 and 52% in PBEsol). Of the 34 that were measured at 0.3 eV or more, it gave 33 the right sign and 1 almost no shift, but it gave the smaller shift of Si–H in silicon the wrong sign. All are lines of O, C, Si, Ge or As, so no metal's line was checked, and none was measured at a lone defect in a bulk crystal. They are of the same bond at a surface, at an interface or in a film, where its strain, screening and charge differ. Our shift was too large in 13 of the 14 where our defect was charged (mostly O–H), and too small in 15 of the 22 where it was neutral. On 6 shifts between two forms of a guest, mostly in heavily doped or implanted samples, r²SCAN's mean miss was 2.55 eV (89%), with every sign right. Most of that miss is from two shifts in SiO₂ between forms of opposite charge, which it made about 2.5 times too large.", "known_error": "In our tests in r²SCAN, a cell about twice as large moved 35 shifts at 16 charged defects by a mean 0.02 eV (1.5% of their mean size) and at most 0.08, and 12 shifts at 6 neutral ones by a mean 0.04 eV (6%) and at most 0.15, at a deep defect in silicon. A cutoff of 600 eV with harder PAW files for the light elements moved 20 shifts by a mean 0.01 eV (0.7%). Like atoms' core levels in the perfect cells differ by up to 0.04 eV, and mostly by under 0.01, so a shift of under 0.1 eV means little. Searching 61 defects again, with three times the random moves, found a lower state at 7 of their 183 stable charges (4%).", "notes": ["H has no core level.", "In our tests on a few gas molecules, the frozen core of this PAW file for Si made Si 2p shifts about 10% larger than all-electron ΔSCF's in PySCF with bonds to F or Cl, and about 20% with bonds to O."], "lines": [{"line": "F 1s", "atom": "F2", "which": "the defect's own F", "neighbours_in_r²SCAN": "1 Si at 2.10 Å, 2 Hf at 2.17 to 2.25 Å and 6 O at 2.35 to 2.72 Å", "Bader_charge_in_r²SCAN_e": -0.81, "against": "the line of F_O(+1) in the same crystal", "shift_eV": {"r²SCAN": -3.09, "HSE06": -3.1, "PBEsol": -2.92}, "agreement_between_methods": "The three methods agree on the sign. They span 0.18 eV, or 6% of their mean size.", "parts_in_r²SCAN_eV": {"initial_state": -2.58, "screening": -0.51}, "alignment_and_images_included_in_r²SCAN_eV": -0.26, "reference_sites_in_r²SCAN": [{"neighbours": "1 Si at 1.68 Å and 2 Hf at 2.28 to 2.52 Å", "Bader_charge_e": -0.86}]}, {"line": "Si 2p", "atom": "Si3", "which": "the Si whose bonds the defect changes most, or one of several such, which is on or near a site of its own, 1.5 Å from the nearest part of the defect", "neighbours_in_r²SCAN": "1 H at 1.45 Å, 3 O at 1.64 to 1.65 Å and 1 F at 2.10 Å", "Bader_charge_in_r²SCAN_e": 3.08, "against": "the line of Si in the perfect crystal", "shift_eV": {"r²SCAN": -0.5, "HSE06": -0.49, "PBEsol": -0.5}, "agreement_between_methods": "The three methods agree on the sign. They span 0.01 eV, or 2% of their mean size.", "parts_in_r²SCAN_eV": {"initial_state": -0.34, "screening": -0.16}, "alignment_and_images_included_in_r²SCAN_eV": 0.02, "reference_sites_in_r²SCAN": [{"neighbours": "4 O at 1.62 Å", "Bader_charge_e": 3.19}]}, {"line": "O 1s", "atom": "O5", "which": "of the O at and around the defect, the one with the largest initial-state shift, which is on or near a site of its own, 2.2 Å from the nearest part of the defect", "neighbours_in_r²SCAN": "1 Si at 1.65 Å and 2 Hf at 2.09 to 2.15 Å", "Bader_charge_in_r²SCAN_e": -1.45, "against": "the line of O in the perfect crystal", "shift_eV": {"r²SCAN": -0.51, "HSE06": -0.51, "PBEsol": -0.48}, "agreement_between_methods": "The three methods agree on the sign. They span 0.03 eV, or 6% of their mean size.", "parts_in_r²SCAN_eV": {"initial_state": -0.44, "screening": -0.07}, "alignment_and_images_included_in_r²SCAN_eV": 0.02, "reference_sites_in_r²SCAN": [{"neighbours": "1 Si at 1.62 Å and 2 Hf at 2.12 to 2.26 Å", "Bader_charge_e": -1.48}]}], "structure_in_r²SCAN": {"shape": "One H lies between the sites, with 1 Si at 1.45 Å. One F lies 0.74 Å from a 3-fold site of O, with 1 H at 2.02 Å, 1 Si at 2.10 Å, 2 Hf at 2.17 to 2.25 Å and 6 O at 2.35 to 2.72 Å. Those two atoms are 2.02 Å apart.", "largest_force_eV_per_Å": 0.03, "triplet_above_the_closed_shell_at_this_structure_and_k_point_eV": 5.65, "nearest_and_most_shifted_atoms": {"columns": "atom, x, y and z (Å from the defect's middle), Bader charge (e), and initial-state shift (eV; F 1s, Hf 4f, O 1s and Si 2p) from its own site in the perfect crystal, or for one of the defect's own atoms from its reference", "rows": ["H1 -0.101 -0.876 0.491 -0.66 –", "F2 0.101 0.876 -0.491 -0.81 -2.58", "Si3 -1.189 -0.011 0.914 +3.08 -0.34", "Hf4 2.161 0.216 -0.682 +2.74 +0.30", "O5 -1.571 -1.068 2.121 -1.45 -0.44", "Hf6 -1.209 0.237 -2.203 +2.75 +0.15", "O7 0.014 -3.143 0.452 -1.48 -0.03", "O8 2.128 -1.010 1.219 -1.48 +0.06", "O9 0.887 0.147 -2.581 -1.48 +0.00", "O10 -1.310 2.319 -1.813 -1.46 -0.08", "O11 -2.309 0.157 -0.273 -1.48 +0.01", "O12 2.193 2.284 -1.087 -1.48 -0.04", "O13 -1.136 -1.853 -1.725 -1.49 +0.01", "O14 2.096 1.402 1.236 -1.48 +0.05", "Si15 -1.185 -3.080 -0.650 +3.18 +0.03", "O16 -1.122 1.309 1.899 -1.48 -0.15", "Hf17 -1.228 0.165 3.851 +2.73 -0.19", "O18 -1.165 -1.903 4.304 -1.48 -0.17", "O19 4.190 0.200 -0.253 -1.47 +0.18"]}, "references": {"F_O(+1)": "One F lies on a 3-fold site of O, with 1 Si at 1.68 Å and 2 Hf at 2.28 to 2.52 Å."}, "primitive_cell_Å": ["3.2906 3.2906 2.9854", "-3.2906 -3.2906 2.9854", "3.2906 -3.2906 -2.9854"], "supercell_matrix": [[3, 1, 1], [-1, 0, 2], [-2, -3, -2]], "nearest_image_Å": 13.7}, "run_times": ["r²SCAN relaxation in VASP, with core levels and a triplet's single point, 2 runs (180 to 181 atoms): 1,217 to 2,757 s each on 16 vCPUs (AMD EPYC).", "r²SCAN relaxation of the perfect cell in VASP, with core levels (180 atoms): 632 s on 16 vCPUs (AMD EPYC).", "r²SCAN single point in VASP, and its Bader charges in critic2, 3 runs (180 to 181 atoms): 324 to 737 s each on 16 vCPUs (AMD EPYC, Intel Xeon).", "r²SCAN single points without a core hole and with each, in VASP, from a semilocal warm-up, 4 runs (180 to 181 atoms): 662 to 1,522 s each on 16 vCPUs (AMD EPYC).", "HSE06 single point without a core hole, in VASP, from a semilocal warm-up, 3 runs (180 to 181 atoms): 2,111 to 3,873 s each on 16 vCPUs (AMD EPYC).", "HSE06 single point with a core hole, in VASP, from a semilocal warm-up, 6 runs (180 to 181 atoms): 2,060 to 3,830 s each on 16 vCPUs (AMD EPYC, Intel Xeon).", "PBEsol single points without a core hole and with each, in VASP, from a semilocal warm-up, 4 runs (180 to 181 atoms): 499 to 907 s each on 16 vCPUs (AMD EPYC).", "PBEsol single point without a core hole, in VASP, from a semilocal warm-up (180 atoms): 259 s on 16 vCPUs (AMD EPYC)."]}